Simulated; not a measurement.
{"formula": "CaCo2O2(PO4)2", "space_group": "Fddd", "property": "relaxed structure and formation energy", "method": {"name": "r²SCAN+U (U = 2.3 eV on Co)", "program": "dft", "known_error": "On oxides and halides with a U in our tests, it missed measured formation enthalpies by 0.03 eV per atom and volumes by 1% on average. Its competing phases and elements may have used any of our builds. Put on one zero, their energies agreed within 0.13 meV per atom in nine of ten, but about one magnetic run in fifty ended in another state."}, "notes": ["A learned potential took the relaxation's first steps, and DFT finished it. No distortion of lower symmetry was looked for, except any that an order of spins or orbitals brings, so the crystal may be unstable against one.", "The hull is built from a list of measured and predicted phases of these elements, in the same method. Most of those were relaxed by a learned potential and then loosely by DFT, which in a few left the potential's cell as it was.", "The energies of the metals with a U, and of O₂, F₂ and Cl₂, each have a shift that is fitted to measured formation enthalpies.", "The states at the Fermi level are averaged over about 0.1 eV.", "A label such as O1 counts that element's sites, in the structure's order.", "The formation energy is relative to fcc Ca, Co's fitted energy, black P (measured enthalpies usually start from red P or else from white P, which lies higher) and O₂'s fitted energy.", "r²SCAN+U can choose the wrong magnetic order, or give one to a crystal that really has none."], "caution": "Some of these results are doubtful; see the notes after them.", "values": {"formation_energy_eV_per_atom": -1.987, "energy_above_hull_meV_per_atom": 141, "band_gap_eV": 0.0, "states_at_fermi_level_per_eV_per_atom": 0.21, "unenhanced_sommerfeld_coefficient_mJ_per_K2_per_mol_of_atoms": 0.49, "density_g_per_cm3": 3.97, "volume_Å3_per_atom": 10.6, "magnetic_order": "ferromagnetic", "kind_of_order_is_decided_in_this_method": false, "net_moment_μB_per_formula_unit": 5.43, "dimensions_of_bonding": 3, "is_polar": false, "nearest_neighbours_Å": {"P–O": 1.53, "Co–O": 1.78, "Ca–O": 2.37}, "neighbours": {"Ca": "8 O (4 at 2.37 and 4 at 2.68 Å) [4 more O at 3.21 Å]", "Co": "6 O (2 at 1.78, 2 at 1.94 and 2 at 2.10 Å) [CoO₆ octahedron, uneven bonds, angles 82 to 98°]", "P": "4 O (2 at 1.53 and 2 at 1.55 Å)", "O1": "2 Co at 1.78 Å (139° apart)", "O2": "1 P at 1.53 Å, 1 Co at 2.10 Å (P–O–Co 134°) and 1 Ca at 2.68 Å", "O3": "1 P at 1.55 Å, 1 Co at 1.94 Å (P–O–Co 124°) and 1 Ca at 2.37 Å"}, "shortest_distances_of_other_pairs_Å": {"Co–Co": 3.32, "Ca–Co": 3.65}, "lowest_mixture_of_other_formulas": [{"formula": "CaCoP2O7", "space_group": "P2_1/c", "share_of_atoms": 0.733, "formation_energy_eV_per_atom": -2.624, "structure_is_by_analogy": true}, {"formula": "Co3O4", "space_group": "Fd-3m", "share_of_atoms": 0.156, "formation_energy_eV_per_atom": -1.309, "structure_is_from": "the Materials Project"}, {"formula": "O2", "share_of_atoms": 0.111}], "energy_above_that_mixture_meV_per_atom": 141}, "structure": {"origin_choice": 2, "cell": {"a": 7.339, "b": 11.085, "c": 15.638}, "sites": [["Ca", "8a", 0.125, 0.125, 0.125], ["Co", "16d", 0.5, 0.5, 0.5], ["P", "16g", 0.125, 0.125, 0.3336], ["O", "16g", 0.125, 0.125, 0.5401], ["O", "32h", 0.0443, 0.3733, 0.2231], ["O", "32h", 0.1205, 0.0119, 0.858]], "relaxed_in": "r²SCAN+U (U = 2.3 eV on Co)", "before_relaxation": {"source": "a calculated one from the Alexandria database", "space_group": "Fddd", "origin_choice": 2, "cell": {"a": 7.415, "b": 11.228, "c": 15.845}, "sites": [["Ca", "8a", 0.125, 0.125, 0.125], ["Co", "16d", 0.5, 0.5, 0.5], ["P", "16g", 0.125, 0.125, 0.334], ["O", "16g", 0.125, 0.125, 0.5394], ["O", "32h", 0.0432, 0.375, 0.2231], ["O", "32h", 0.1183, 0.0123, 0.858]]}}, "notes_on_the_results": {"notes": ["Through its 8 O, Ca shares edges with 4 Co and 2 P, and corners with 4 P. Through its 6 O, Co shares edges with 2 Ca, and corners with 2 Co (Co–O–Co 139°) and 4 P. Through its 4 O, P shares an edge with 1 Ca, and corners with 2 Ca and 4 Co.", "No other structure of this formula was found to lie lower.", "The magnetic order is undecided, since the lowest states are too close to rank with confidence.", "Occupations of the d shells' natural orbitals, out of 1 for each spin, with U = 2.3 eV on Co: Co, majority 1.00 × 2, 0.99, 0.96, 0.64 and minority 1.00, 0.67, 0.39, 0.19, 0.17.", "The electrons with a U may settle in several states, and this is the lowest that a search found in this cell.", "The crystal comes out as a metal with its U, which suits insulators: a U favours moments, and an order of charges or orbitals that would open a gap can be missed."]}, "run_times": {"relaxation_and_ground_state": ["The learned potential PET-OMat, first guess at the structure, which DFT may not use (30 atoms): 13 s on 4 vCPUs (AMD EPYC).", "r²SCAN+U single point, 5 runs (30 atoms, spin-polarised): from 15 s (16 k-points, light settings) to 32 s (32 k-points) on 4 vCPUs (AMD EPYC), summing to 2.0 min.", "r²SCAN+U single point, 21 runs: from 9 s (30 atoms, 5×5×5 k-mesh, light settings) to 3.7 min (60 atoms, 160 k-points, spin-polarised) on 16 vCPUs (AMD EPYC), summing to 17 min.", "r²SCAN+U search for the lowest filling of the orbitals, 2 runs (30 atoms, 12 k-points, spin-polarised, light settings): 36 s to 2.6 min each on 4 vCPUs (AMD EPYC).", "r²SCAN+U relaxation, 6 runs: from 23 s (30 atoms, 135 k-points, 7 steps) to 8.3 min (60 atoms, 160 k-points, spin-polarised, 12 steps) on 16 vCPUs (AMD EPYC), summing to 13 min.", "r²SCAN+U relaxation (60 atoms, 36 k-points, spin-polarised, 7 steps): 15 min on 32 vCPUs (AMD EPYC).", "r²SCAN+U single point (60 atoms, 75 k-points, spin-polarised): 7.4 min on 32 vCPUs (AMD EPYC).", "r²SCAN+U single point with band energies, 3 runs (30 atoms, 320 k-points, spin-polarised): from 25 s (bands at 8 k-points) to 74 s (bands at 137 k-points) on 16 vCPUs (AMD EPYC), summing to 2.2 min.", "Together these used 21 vCPU-hours."]}}